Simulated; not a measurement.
{"film": "amorphous In–Ga–Zn oxide (In:Ga:Zn = 1:2:1)", "defect": "one added H", "method": "Plane-wave PAW DFT in VASP 6.6.1, with the potentials In_d, Ga_d_GW, Zn, O and H, at 450 eV, in a periodic amorphous cell of about 72 metal atoms, made self-consistent at the one k-point (¼, ¼, ¼). Each run begins with a rough one in PBEsol, which in a charged cell gives a BRMIX warning, as it starts from neutral atoms. Every run is a single point at a structure that r²SCAN relaxed in our DFT code, in a cell that a learned potential had quenched. A defect's structure is a minimum from a search about one site. It needn't be the lowest there, nor its charge the stable one. The cell has one defect for about 100 O, and a uniform background cancels any charge. Its O are matched to the perfect film's by the least movement, which also names any vacant site, and a distance from the defect is from the nearest of that site and its H. r²SCAN and LAK are meta-GGAs, and HSE06 is a screened hybrid. A hyperfine coupling, as ESR or ENDOR sees it, is between the cell's one unpaired electron and a nucleus, with the atoms at rest, scalar relativity and no spin–orbit coupling. It has an isotropic (Fermi contact) part and a dipolar one, and its principal values include both. The core's polarisation is included for O, and left out for the metals. The nuclear g-factors are 5.586 for ¹H, −0.758 for ¹⁷O, 1.231 for ¹¹⁵In, 1.344 for ⁶⁹Ga and 0.350 for ⁶⁷Zn, from PySCF's table. An atom's spin is that within its own sphere, so the atoms' spins add up to less than one, and H's small sphere holds only about 37% of a neutral H atom's. The spread is the share of the atoms over which the spin lies, by the participation ratio of their spins' sizes. The pattern's standard deviation is that in field of all the ESR lines together, resolved splittings included, from the couplings of all the cell's In, Ga and H, taken as those isotopes, over all directions, at a g of 2 and in a much greater field. It isn't one line's width, and where one nucleus gives most of it, ESR may see separate lines. In, Ga and Zn count as bonded to O within 2.65, 2.35 and 2.5 Å, and to H within 2.45, 2.2 and 2.25, and H to O within 1.3.", "film's_making": "The film is modelled by 8 cubic, periodic and stoichiometric cells of 171 atoms, with no surface and no hydrogen of their own. A learned potential cooled each from a melt, at 10 K/ps from 1,900 to 700 K, at no pressure. r²SCAN relaxed the cells to zero pressure, though a cube keeps a shear stress of about 1 GPa, and aged them: it put a vacancy (neutral, and +2) or a proton at each O, or a hydride beside each metal atom, relaxed, undid that and relaxed again, and kept any form that was over 0.04 eV lower with no O–O or metal–metal bond. A wider search can still find lower ones. A sputtered or ALD film isn't made so, and its structure may differ.", "known_errors": "Such a form is almost never the stable one, and many sites have none. Of about 2,100, 99% lay over the mean of the two neighbouring charges in HSE06, and a neutral H atom by 1.7 to 3.2 eV. In eight small radicals in r²SCAN, each element's largest principal values were on average within 3% of those of PySCF with all electrons. In another, whose spin lies in a p orbital of O, r²SCAN's isotropic part there was 50% too large, and HSE06's 4%. At a Zn with spin in its d shell, the core's term that is left out can exceed the isotropic coupling. In six defects' cells in r²SCAN, four k-points moved the largest isotropic coupling by at most 3%, though in three the gap closed, so a larger cell, which wasn't tried, might not hold the electron so. LAK's and HSE06's values are at r²SCAN's structure, and would differ at their own. No second code has repeated a film.", "lab_check": "Against the largest principal values at ten nuclei, of interstitial Zn in ZnSe, H in CaF₂, muonium in MgO and the radicals ZnH, GaO and InO, HSE06's median miss was 5%, with eight within 30%, which passes our bars of 15% and three quarters. r²SCAN's was 5%, and LAK's 6%. But the only Ga and In among them, in GaO and InO, were 46 and 68% too small in HSE06, 30 and 44% in r²SCAN, and 10 and 12% in LAK. We found no measured coupling of a vacancy, or in a film.", "series": "Hyperfine couplings: added H atoms in amorphous In–Ga–Zn oxide (In:Ga:Zn = 1:2:1)", "cell": {"name": "cell 8, site 113", "atoms_with_no_defect": "In18 Ga36 Zn18 O99", "side_Å": 12.93, "film's_density_g/cm³": 5.66}, "charge": "0", "hydrogen_is": "H on metal", "about_this_form": ["This form is a minimum in r²SCAN, but not in HSE06. Relaxing it in HSE06 in our DFT code led to another structure, with a move of 0.5 Å. All values here, HSE06's included, are at r²SCAN's structure."], "electrons": "one fewer than O²⁻, OH⁻, H⁻ and H₂ need, as with a neutral H atom or a hole on O", "spin's_spread": {"r²SCAN": 0.026, "LAK": 0.026, "HSE06": 0.023}, "atom_with_the_most_spin_in_its_sphere": {"r²SCAN": "H 171", "LAK": "H 171", "HSE06": "H 171"}, "nuclei,_which_are_any_H_and_the_atoms_with_the_most_spin_or_contact_density": [{"nucleus": "¹H of atom 171", "neighbours_(and_how_many_O_each_metal_has)": "Zn at 1.69 Å (4 O); nearest O at 2.30 and 2.34 Å", "spin_in_s,_p_and_d": {"r²SCAN": "0.247 0.001 0.000", "LAK": "0.246 0.001 0.000", "HSE06": "0.264 0.000 0.000"}, "isotropic_coupling_MHz": {"HSE06": 1000}, "principal_values_MHz": {"HSE06": [995, 1001, 1005]}}, {"nucleus": "¹⁷O of atom 84", "neighbours_(and_how_many_O_each_metal_has)": "Zn at 1.86 Å (3 O), Ga at 1.94 Å (6 O), Zn at 1.97 Å (4 O)", "from_the_defect_Å": 2.3, "in_the_perfect_film": "Zn at 1.84 Å (3 O), Ga at 1.92 Å (6 O), Zn at 1.92 Å (4 O)", "moved_from_there_Å": 0.2, "spin_in_s,_p_and_d": {"r²SCAN": "0.007 0.217 0.000", "LAK": "0.008 0.233 0.000", "HSE06": "0.008 0.217 0.000"}, "isotropic_coupling_MHz": {"HSE06": -50}, "principal_values_MHz": {"HSE06": [-7, -8, -133]}}, {"nucleus": "⁶⁷Zn of atom 68", "neighbours": "O at 1.94, 1.96, 1.97 and 2.31 Å; H at 1.69 Å; nearest metal Zn at 3.10 Å", "from_the_defect_Å": 1.69, "in_the_perfect_film": "O at 1.92, 1.93, 1.93 and 2.21 Å; nearest metal Zn at 3.07 Å", "moved_from_there_Å": 0.14, "spin_in_s,_p_and_d": {"r²SCAN": "-0.002 0.024 0.068", "LAK": "-0.003 0.021 0.072", "HSE06": "0.000 0.027 0.058"}, "isotropic_coupling_MHz": {"HSE06": -6.9}, "principal_values_MHz": {"HSE06": [-13.4, 16.0, -23.4]}}, {"nucleus": "¹⁷O of atom 139", "neighbours_(and_how_many_O_each_metal_has)": "Ga at 1.87 Å (4 O), Ga at 1.91 Å (5 O), Ga at 1.92 Å (5 O)", "from_the_defect_Å": 2.34, "in_the_perfect_film": "Ga at 1.86 Å (4 O), Ga at 1.90 Å (5 O), Ga at 1.92 Å (5 O)", "moved_from_there_Å": 0.06, "spin_in_s,_p_and_d": {"r²SCAN": "0.003 0.045 0.000", "LAK": "0.004 0.049 0.000", "HSE06": "0.003 0.040 0.000"}, "isotropic_coupling_MHz": {"HSE06": -24.6}, "principal_values_MHz": {"HSE06": [-16.3, -16.4, -41.0]}}, {"nucleus": "⁶⁷Zn of atom 71", "neighbours": "O at 1.86, 1.87 and 1.94 Å; nearest metal Zn at 2.78 Å", "from_the_defect_Å": 2.64, "in_the_perfect_film": "O at 1.84, 1.87 and 1.96 Å; nearest metal Zn at 2.79 Å", "moved_from_there_Å": 0.04, "spin_in_s,_p_and_d": {"r²SCAN": "-0.004 -0.004 0.003", "LAK": "-0.005 -0.004 0.003", "HSE06": "-0.004 -0.004 0.002"}, "isotropic_coupling_MHz": {"HSE06": -16.3}, "principal_values_MHz": {"HSE06": [-16.0, -16.2, -16.8]}}, {"nucleus": "⁶⁹Ga of atom 39", "neighbours": "O at 1.94, 1.96, 2.00, 2.03, 2.07 and 2.12 Å; nearest metal Zn at 2.99 Å", "from_the_defect_Å": 3.47, "in_the_perfect_film": "O at 1.92, 1.95, 2.00, 2.06, 2.07 and 2.16 Å; nearest metal Zn at 2.98 Å", "moved_from_there_Å": 0.06, "spin_in_s,_p_and_d": {"r²SCAN": "-0.001 -0.001 0.001", "LAK": "-0.002 -0.002 0.001", "HSE06": "-0.001 -0.001 0.001"}, "isotropic_coupling_MHz": {"HSE06": -24.6}, "principal_values_MHz": {"HSE06": [-22.7, -25.3, -25.8]}}, {"nucleus": "¹¹⁵In of atom 11", "neighbours": "O at 2.10, 2.11, 2.14, 2.19 and 2.21 Å; nearest metal Ga at 3.02 Å", "from_the_defect_Å": 6.35, "moved_from_there_Å": 0.02, "spin_in_s,_p_and_d": {"r²SCAN": "0.001 0.001 0.000", "LAK": "0.001 0.001 0.000", "HSE06": "0.000 0.001 0.000"}, "isotropic_coupling_MHz": {"HSE06": 7.4}, "principal_values_MHz": {"HSE06": [6.6, 6.8, 9.0]}}], "ESR_pattern's_standard_deviation_mT": {"whole": {"r²SCAN": 17.2, "LAK": 17.0, "HSE06": 18.0}, "without_the_nucleus_that_adds_most": {"r²SCAN": 2.6, "LAK": 2.9, "HSE06": 2.0}}, "run_times": ["r²SCAN single point with spin, and hyperfine couplings, in VASP (172 atoms): 2,501 s on 16 vCPUs (Intel Xeon).", "LAK single point with spin, and hyperfine couplings, in VASP (172 atoms): 2,165 s on 16 vCPUs (AMD EPYC).", "HSE06 single point with spin, and hyperfine couplings, in VASP (172 atoms): 4,012 s on 32 vCPUs (AMD EPYC)."]}